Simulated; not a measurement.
{"formula": "CrRh5Ga4", "space_group": "Pmmm", "property": "Bader charges", "method": {"name": "r²SCAN, with Bader's analysis of the density", "program": "our DFT code", "known_error": "In our tests on over 100 crystals, our DFT code's and VASP's mean charges of an element differed by 0.01 e in the median, and by about 0.3 e at most, in perchlorates, where our DFT code's match a calculation with all the electrons."}, "notes": ["Sites are numbered by element in the order of the structure's list, and are given only where an element's atoms differ by 0.05 e or more.", "A Bader charge is not an oxidation state: in a salt it's usually smaller, and in an alloy it also counts how the atoms share the space.", "Our own script averages the atoms' charges, and gives any maximum of the density on a bond between two like atoms of a non-metal or metalloid to those atoms.", "Electrons between the atoms, as in an electride, count as an atom's unless the density has a maximum there.", "The remaining notes are on the crystal's structure and ground state.", "r²SCAN puts the magnetic metals Cr, Fe and Co too low in energy beside many of their compounds, so one that has been made can seem unstable, most of all where that element is among its competing phases.", "A non-collinear magnetic order, of which none was calculated, may be lower.", "r²SCAN can give a metal moments that are too large, or that the real one lacks, and can choose the wrong order."], "structure": {"cell": {"a": 2.977, "b": 5.985, "c": 15.282}, "sites": [["Cr", "2m", 0, 0.2313, 0], ["Rh", "1d", 0.5, 0, 0.5], ["Rh", "1h", 0.5, 0.5, 0.5], ["Rh", "2s", 0.5, 0, 0.1141], ["Rh", "2s", 0.5, 0, 0.3053], ["Rh", "2t", 0.5, 0.5, 0.1023], ["Rh", "2t", 0.5, 0.5, 0.3032], ["Ga", "4u", 0, 0.2497, 0.4006], ["Ga", "4u", 0, 0.2568, 0.2005]], "relaxed_in": "r²SCAN", "starting_structure": "a calculated one from the Alexandria database"}, "values": {"mean_charges_e": {"Cr": 0.89, "Rh": -0.71, "Ga": 0.67}, "charges_of_unlike_sites_e": {"Rh1": -0.67, "Rh2": -0.67, "Rh3": -0.8, "Rh4": -0.64, "Rh5": -0.77, "Rh6": -0.68}, "mean_basin_volumes_Å3": {"Cr": 10.7, "Rh": 16.5, "Ga": 10.7}}, "ground_state": {"method": "r²SCAN", "program": "our DFT code", "energy_above_hull_meV_per_atom": 32, "magnetic_order": "antiferromagnetic"}, "notes_on_the_results": {"notes": ["The remaining notes are on the crystal's structure and ground state.", "The crystal's relaxation began in space group P4/mmm with 10 atoms in the primitive cell, and didn't keep that symmetry."]}, "run_times": {"this_property": ["Our DFT code, r²SCAN single point with Bader charges (40 atoms, 256 k-points, spin-polarised): 7.7 min on 16 vCPUs (AMD EPYC)."]}}